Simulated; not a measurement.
{"material": "Al(001) on MoO₂(010) (tugarinovite structure)", "family": "metal films on ceramics with which they would react", "design": {"metal": "Al(001)", "substrate": "MoO2(010)"}, "interface": "Al(001) on MoO₂(010) (tugarinovite structure)", "metal_structure": "fcc", "model": "A clean film on a clean face, at 0 K. It is strained to a common cell with at least six of its atoms to a layer, and never to a smaller one or a multiple of that, even where the two lattices match, so it usually meets the face at many different sites. The work of adhesion is the work to part them, or twice the metal's surface energy if that is less. The contact angle follows from it by the Young–Dupré equation.", "method": "r²SCAN+rVV10 with PAW at 450 eV, in the DFT code. The learned potential PET-MAD searched for the face's reconstruction and the film's placing, and DFT relaxed the lowest that it found, with the ceramic's lower half held and the film's outer layers rigid. There is no dipole correction. Each material's crystal and surface energy, and an insulator's band edges, were calculated once beforehand, and aren't among this design's timed runs.", "check_against_measurements": {"summary": "This method failed its check. On 45 pairs that would react, changes in the work of adhesion were 1.3 J/m² from those of liquid drops, mostly read at second hand, where 0.45 was allowed and predicting none gives 0.94. Under half of the large changes had the right sign. The drops' works were divided by 0.78, for temperature. A real drop lies on the products of its reaction, while this film lies on the unreacted crystal. The angle was not scored, and the height and any barrier are unchecked.", "properties": {}}, "known_limit": "There is no Hubbard U, and no spin unless the metal is a magnet, so the oxide's metal ions at the cut face may be poorly described.", "caution": "Some of these results are doubtful; see the notes after them.", "work_of_adhesion_J_per_m2": 2.39, "work_to_part_J_per_m2": 2.39, "work_to_part_before_sides_relax_J_per_m2": 4.42, "work_to_part_by_PET_MAD_J_per_m2": 0.89, "given_back_as_sides_relax_J_per_m2": {"film": 0.56, "ceramic": 1.47}, "contact_angle_degrees": 7, "metal_surface_energy_J_per_m2": 1.2, "ceramic_surface_energy_mean_of_both_faces_J_per_m2": 2.05, "first_layer_above_highest_ceramic_atom_angstrom": 1.0, "first_layer_to_nearest_ceramic_atom": {"Al–O": {"least_angstrom": 1.75, "mean_angstrom": 1.95, "film_atoms": 10, "film_atoms_near_the_least": 9, "near_means_within_angstrom": 0.35}, "Al–Mo": {"least_angstrom": 2.58, "mean_angstrom": 2.78, "film_atoms": 10, "film_atoms_near_the_least": 8, "near_means_within_angstrom": 0.35}}, "in_the_top_angstrom_of_a_cell_of_the_bare_face": "2 O", "area_angstrom2": 80.6, "film_principal_strains": [0.0164, -0.0038], "angle_as_laid_between_film_shortest_in_plane_bond_and_face_shortest_repeat_degrees": 30.4, "k_mesh": [5, 2, 1], "crystals": ["MoO₂ is indexed in P21/c, with a = 5.522 Å, b = 4.864 Å, c = 5.625 Å, β = 120.2°, as DFT relaxed it. It started from the Materials Project's entry mp-559140, which PET-MAD relaxed first."], "structure_relaxed_by_PET_MAD": {"cell_angstrom": [[-5.625, 0.0, 0.0], [2.699, -14.323, 0.0], [0.0, 0.0, 28.821]], "elements": ["O", "O", "O", "O", "O", "O", "Mo", "Mo", "Mo", "Mo", "Mo", "Mo", "O", "O", "O", "O", "O", "O", "O", "O", "O", "O", "O", "O", "Mo", "Mo", "Mo", "Mo", "Mo", "Mo", "O", "O", "O", "O", "O", "O", "O", "O", "O", "O", "O", "O", "Mo", "Mo", "Mo", "Mo", "Mo", "Mo", "O", "O", "O", "O", "O", "O", "O", "O", "O", "O", "O", "O", "Mo", "Mo", "Mo", "Mo", "Mo", "Mo", "O", "O", "O", "O", "O", "O", "Al", "Al", "Al", "Al", "Al", "Al", "Al", "Al", "Al", "Al", "Al", "Al", "Al", "Al", "Al", "Al", "Al", "Al", "Al", "Al", "Al", "Al", "Al", "Al", "Al", "Al", "Al", "Al", "Al", "Al", "Al", "Al", "Al", "Al", "Al", "Al", "Al", "Al", "Al", "Al"], "positions_angstrom": [[-1.363, -11.894, 5.5], [-1.287, -2.346, 5.5], [-4.137, -7.12, 5.5], [-0.783, -9.082, 5.949], [1.991, -13.856, 5.949], [-3.558, -4.307, 5.949], [0.717, -8.257, 6.766], [-2.133, -13.031, 6.766], [-2.057, -3.482, 6.766], [-0.931, -10.72, 6.934], [-0.855, -1.171, 6.934], [-3.706, -5.946, 6.934], [0.816, -10.129, 7.657], [-4.733, -0.58, 7.657], [-1.958, -5.354, 7.657], [-3.249, -7.668, 7.828], [-0.474, -12.443, 7.828], [-0.398, -2.894, 7.828], [-3.265, -12.482, 8.226], [-3.189, -2.933, 8.226], [-0.414, -7.707, 8.226], [-2.091, -10.074, 8.269], [-2.015, -0.525, 8.269], [0.76, -5.299, 8.269], [1.898, -10.847, 9.26], [-3.651, -1.298, 9.26], [-0.876, -6.073, 9.26], [-2.044, -8.239, 9.29], [0.731, -13.014, 9.29], [-4.818, -3.465, 9.29], [-3.716, -9.022, 10.223], [-0.942, -13.796, 10.223], [-0.866, -4.247, 10.223], [-2.472, -6.62, 10.324], [0.303, -11.395, 10.324], [-5.246, -1.846, 10.324], [-2.526, -11.414, 10.658], [-2.448, -1.854, 10.672], [0.328, -6.629, 10.664], [-0.9, -9.011, 10.748], [1.869, -13.786, 10.758], [-3.678, -4.232, 10.77], [0.772, -8.259, 11.663], [-2.068, -13.042, 11.66], [-2.002, -3.481, 11.685], [-0.932, -10.842, 11.719], [-0.854, -1.283, 11.733], [-3.709, -6.059, 11.74], [0.729, -10.1, 12.707], [-4.808, -0.535, 12.716], [-2.054, -5.316, 12.753], [-3.294, -7.684, 12.843], [-0.497, -12.451, 12.809], [-0.427, -2.899, 12.851], [2.393, -12.512, 13.219], [-3.174, -2.911, 13.229], [-0.422, -7.718, 13.196], [-2.059, -10.072, 13.171], [-1.982, -0.499, 13.234], [0.777, -5.294, 13.238], [1.87, -10.814, 14.001], [-3.68, -1.181, 14.058], [-0.912, -6.028, 14.048], [-2.083, -8.278, 14.144], [0.707, -12.979, 14.163], [-4.839, -3.433, 14.171], [-3.481, -9.337, 15.335], [-0.808, -13.836, 15.299], [-0.656, -4.453, 15.311], [-1.444, -7.091, 15.65], [1.542, -11.856, 15.767], [-4.41, -2.088, 15.65], [-6.766, -1.526, 17.411], [-6.707, -4.271, 17.057], [-6.691, -7.453, 17.375], [-6.661, -10.341, 17.406], [-6.735, -13.297, 17.021], [-9.484, -1.875, 17.371], [-9.388, -4.699, 17.438], [-3.958, -7.351, 17.528], [-3.922, -10.175, 16.917], [-3.871, -13.086, 17.228], [-5.22, -0.276, 19.27], [-5.303, -3.149, 19.271], [-5.355, -5.942, 19.324], [-5.288, -8.921, 19.347], [-5.312, -11.768, 19.252], [-8.087, -0.235, 19.316], [-8.079, -3.151, 19.379], [-8.065, -6.013, 19.369], [-8.127, -8.912, 19.256], [-8.158, -11.743, 19.239], [-6.657, -1.71, 21.326], [-6.679, -4.575, 21.326], [-6.702, -7.439, 21.326], [-6.725, -10.304, 21.326], [-6.748, -13.169, 21.326], [-9.469, -1.71, 21.326], [-9.492, -4.575, 21.326], [-3.89, -7.439, 21.326], [-3.912, -10.304, 21.326], [-3.935, -13.169, 21.326], [-5.239, -0.278, 23.321], [-5.262, -3.142, 23.321], [-5.284, -6.007, 23.321], [-5.307, -8.872, 23.321], [-5.33, -11.736, 23.321], [-8.052, -0.278, 23.321], [-8.074, -3.142, 23.321], [-8.097, -6.007, 23.321], [-8.12, -8.872, 23.321], [-8.143, -11.736, 23.321]]}, "structure_relaxed_by_DFT": {"cell_angstrom": [[-5.625, 0.0, 0.0], [2.699, -14.323, 0.0], [0.0, 0.0, 28.821]], "elements": ["O", "O", "O", "O", "O", "O", "Mo", "Mo", "Mo", "Mo", "Mo", "Mo", "O", "O", "O", "O", "O", "O", "O", "O", "O", "O", "O", "O", "Mo", "Mo", "Mo", "Mo", "Mo", "Mo", "O", "O", "O", "O", "O", "O", "O", "O", "O", "O", "O", "O", "Mo", "Mo", "Mo", "Mo", "Mo", "Mo", "O", "O", "O", "O", "O", "O", "O", "O", "O", "O", "O", "O", "Mo", "Mo", "Mo", "Mo", "Mo", "Mo", "O", "O", "O", "O", "O", "O", "Al", "Al", "Al", "Al", "Al", "Al", "Al", "Al", "Al", "Al", "Al", "Al", "Al", "Al", "Al", "Al", "Al", "Al", "Al", "Al", "Al", "Al", "Al", "Al", "Al", "Al", "Al", "Al", "Al", "Al", "Al", "Al", "Al", "Al", "Al", "Al", "Al", "Al", "Al", "Al"], "positions_angstrom": [[-1.363, -11.894, 5.5], [-1.287, -2.346, 5.5], [-4.137, -7.12, 5.5], [-0.783, -9.082, 5.949], [1.991, -13.856, 5.949], [-3.558, -4.307, 5.949], [0.717, -8.257, 6.766], [-2.133, -13.031, 6.766], [-2.057, -3.482, 6.766], [-0.931, -10.72, 6.934], [-0.855, -1.171, 6.934], [-3.706, -5.946, 6.934], [0.816, -10.129, 7.657], [-4.733, -0.58, 7.657], [-1.958, -5.354, 7.657], [-3.249, -7.668, 7.828], [-0.474, -12.443, 7.828], [-0.398, -2.894, 7.828], [-3.265, -12.482, 8.226], [-3.189, -2.933, 8.226], [-0.414, -7.707, 8.226], [-2.091, -10.074, 8.269], [-2.015, -0.525, 8.269], [0.76, -5.299, 8.269], [1.898, -10.847, 9.26], [-3.651, -1.298, 9.26], [-0.876, -6.073, 9.26], [-2.044, -8.239, 9.29], [0.731, -13.014, 9.29], [-4.818, -3.465, 9.29], [-3.716, -9.022, 10.223], [-0.942, -13.796, 10.223], [-0.866, -4.247, 10.223], [-2.472, -6.62, 10.324], [0.303, -11.395, 10.324], [-5.246, -1.846, 10.324], [-2.512, -11.385, 10.652], [-2.442, -1.849, 10.666], [0.332, -6.616, 10.68], [-0.916, -9.016, 10.746], [1.859, -13.794, 10.718], [-3.699, -4.247, 10.757], [0.778, -8.273, 11.672], [-2.088, -13.022, 11.669], [-1.99, -3.491, 11.677], [-0.937, -10.831, 11.758], [-0.857, -1.284, 11.732], [-3.685, -6.073, 11.724], [0.75, -10.068, 12.659], [-4.816, -0.488, 12.657], [-2.011, -5.273, 12.621], [-3.292, -7.721, 12.769], [-0.537, -12.495, 12.776], [-0.42, -2.93, 12.75], [2.3, -12.466, 13.093], [-3.197, -2.924, 13.17], [-0.449, -7.708, 13.162], [-2.056, -10.093, 13.182], [-1.95, -0.538, 13.187], [0.957, -5.333, 13.391], [1.882, -10.834, 14.136], [-3.644, -1.246, 14.02], [-0.934, -6.077, 14.112], [-2.044, -8.246, 14.191], [0.728, -12.993, 14.222], [-4.823, -3.343, 14.235], [-3.781, -9.03, 15.092], [-1.147, -13.71, 15.146], [-0.952, -4.195, 15.02], [-2.621, -6.536, 15.291], [0.124, -11.222, 15.268], [-5.372, -1.51, 15.234], [-6.828, -0.707, 16.008], [-6.855, -3.724, 16.686], [-6.824, -7.106, 16.503], [-6.871, -10.168, 15.947], [-8.041, -12.626, 15.728], [-9.627, -0.773, 16.528], [-9.584, -3.652, 16.772], [-4.232, -5.807, 15.205], [-4.12, -9.152, 16.81], [-4.7, -12.112, 16.7], [-5.537, 0.642, 18.398], [-5.478, -2.172, 18.543], [-5.461, -5.132, 18.521], [-5.504, -7.89, 18.667], [-5.662, -10.702, 18.637], [-8.342, 0.655, 18.594], [-8.233, -2.118, 18.516], [-8.276, -5.143, 18.557], [-8.293, -7.926, 18.632], [-8.362, -10.904, 18.356], [-6.901, -0.749, 20.552], [-6.924, -3.614, 20.552], [-6.947, -6.478, 20.552], [-6.97, -9.343, 20.552], [-6.992, -12.208, 20.552], [-9.714, -0.749, 20.552], [-9.737, -3.614, 20.552], [-4.134, -6.478, 20.552], [-4.157, -9.343, 20.552], [-4.18, -12.208, 20.552], [-5.484, 0.684, 22.547], [-5.506, -2.181, 22.547], [-5.529, -5.046, 22.547], [-5.552, -7.91, 22.547], [-5.575, -10.775, 22.547], [-8.296, 0.684, 22.547], [-8.319, -2.181, 22.547], [-8.342, -5.046, 22.547], [-8.364, -7.91, 22.547], [-8.387, -10.775, 22.547]]}, "notes_on_the_results": {"warnings": ["The first layer's atoms have moved sideways against one another by 0.5 Å in rms, so that layer has turned or rearranged under the rest of the film, and the results are for that structure. In PET-MAD this placing takes 0.89 J/m² to part, against a median of 0.89 for all 16.", "By PET-MAD's energies of known phases, these two would react, by 1.23 eV an atom. This is their contact before any new phase has grown."]}, "run_times": ["search of a film's placings with PET-MAD (112 atoms): 115 s on 16 vCPUs (Intel Xeon).", "r²SCAN+rVV10 relaxation of a slab, 7 runs (40 to 112 atoms): 33 to 1,550 s each on 16 vCPUs (AMD EPYC, Intel Xeon)."]}